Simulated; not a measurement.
{"formula": "Nb2O5", "space_group": "C2/c", "property": "a dopant's or impurity's charge states, levels and formation energy", "of": {"defect": "Ag on Nb's site"}, "series": ["Guests on Nb's site in Nb2O5 (C2/c)", "Ag on Nb's site in different crystals"], "results": {"r²SCAN": {"method": {"name": "r²SCAN supercell at one k-point, searched from several starting structures in PBEsol, with more supplied afterwards, corrected for its size, and set against HSE06's band edges, with the energies of the states that are stable or nearly so from a larger supercell of 168 atoms", "program": "VASP 6.6.1 for the supercells and the alignment of the band edges, and our DFT code for the host's permittivities, gap in HSE06 and competing phases, with our own scripts for the search, the relaxations and the size correction", "known_error": "As it's run here, against 33 measured levels of 4d and 5d metals on a site (21 in Si or Ge), this method was 0.18 eV off on average, or 14% of the gap (35% at worst), and mostly too high, where guessing mid-gap is 26% off. Any that it didn't find in the gap (5) count as at its edge. That passed our mark. The tests of the method as it's run here weren't blind: the calculation, and our rules for which values count, were refined after results on those cases had been seen, though nothing was fitted to them. Formation energies were checked only for 8 interstitial 3d metals in Si, and were 0.43 eV (16%) from measured ones on average, and mostly too low.", "formation_energies": "They are VASP's, all raised by 0.44 eV, which is our DFT code's difference from it on single points at a charge of −2, each with its own elements. That is because VASP's PAW files here are lighter. At a charge of −4 the shifted energy still lies about 0.25 eV above our DFT code's. The codes' difference can change with the guest's valence and bonds, so at another charge most of that shift may not apply."}, "values": {"host_band_gap_in_HSE06_eV": 4.06, "stable_charges": null, "transition_levels": [{"charges": "+2/+1", "above_valence_band_eV": 1.22, "below_conduction_band_eV": 2.84}, {"charges": "+1/0", "above_valence_band_eV": null, "below_conduction_band_eV": null}, {"charges": "0/-2", "above_valence_band_eV": null, "below_conduction_band_eV": null}, {"charges": "-2/-3", "above_valence_band_eV": 2.19, "below_conduction_band_eV": 1.87}, {"charges": "-3/-4", "above_valence_band_eV": 2.87, "below_conduction_band_eV": 1.19}], "formation_energy_with_fermi_level_at_valence_band_top_eV": {"+2": 2.33, "+1": 3.55, "0": null, "-1": 7.01, "-2": 8.58, "-3": 10.78, "-4": 13.65}, "formation_energy_with_fermi_level_in_mid_gap_eV": 4.52, "growth_for_these_energies": {"favours_the_defect": "most", "chemical_potentials_from_elements_at_0_K_eV": {"Ag": 0.0, "Nb": -7.36}, "in_equilibrium_with": ["elemental Ag", "O₂ gas at 1000 K and 1 bar"]}, "unpaired_electrons": {"+2": 0, "+1": 1, "0": 0, "-2": null, "-3": 1, "-4": 0}}, "bader_charges": {"method": "Bader's partition of r²SCAN's density in our DFT code, on VASP's structures and spins, in units of e. They are usually much smaller than formal charges.", "by_the_cell's_charge": {"+6": {"guest": 1.32, "atom_that_it_replaces": 2.88, "nearest_neighbours": [{"element": "O", "count": 4, "mean_charge": -0.7, "in_the_perfect_crystal": -1.17}]}, "+2": {"guest": 1.32, "atom_that_it_replaces": 2.88, "nearest_neighbours": [{"element": "O", "count": 5, "mean_charge": -0.94, "in_the_perfect_crystal": -1.18}]}, "+1": {"guest": 1.27, "atom_that_it_replaces": 2.88, "nearest_neighbours": [{"element": "O", "count": 4, "mean_charge": -0.83, "in_the_perfect_crystal": -1.16}]}, "−2": {"guest": 1.4, "atom_that_it_replaces": 2.88, "nearest_neighbours": [{"element": "O", "count": 6, "mean_charge": -1.06, "in_the_perfect_crystal": -1.17}]}, "−3": {"guest": 1.17, "atom_that_it_replaces": 2.88, "nearest_neighbours": [{"element": "O", "count": 6, "mean_charge": -1.08, "in_the_perfect_crystal": -1.17}]}, "−4": {"guest": 0.86, "atom_that_it_replaces": 2.88, "nearest_neighbours": [{"element": "O", "count": 6, "mean_charge": -1.08, "in_the_perfect_crystal": -1.17}]}}}, "second_code": {"method": "Our DFT code repeated the stable states in r²SCAN as single points on VASP's structures and spins, with its own PAW files and its own energies of the elements. It then searched each for a lower electronic state, with the spin free and the atoms held. The structures, the band edges, any change in a larger supercell and any hydrogen-like estimate are taken from the first calculation, so those aren't checked.", "levels_above_valence_band": {"(+2/+1)": {"VASP_eV": 1.22, "dft_eV": 1.06, "difference_as_percent_of_the_gap": -3.8}, "(−2/−3)": {"VASP_eV": 2.19, "dft_eV": 2.03, "difference_as_percent_of_the_gap": -4.1}, "(−3/−4)": {"VASP_eV": 2.87, "dft_eV": 2.79, "difference_as_percent_of_the_gap": -2.0}}, "formation_energy_from_the_elements_in_mid_gap": {"dft_eV": 11.88, "difference_as_percent": 3.9}, "search_by_charge": {"+6": "It found no state more than 0.05 eV lower.", "+2": "It found no state more than 0.05 eV lower.", "+1": "It found no state more than 0.05 eV lower.", "−2": "It found no state more than 0.05 eV lower.", "−3": "It found no state more than 0.05 eV lower.", "−4": "It found no state more than 0.05 eV lower."}}, "g0w0": {"method": "Our DFT code ran G₀W₀ from r²SCAN, without spin–orbit coupling, on the host's own cell, with a k-mesh of 3×3×3, and on the defect's closed shells, with the supercell's 70 sites and one k-point. A closed shell's quasiparticle gives the level with the atoms held, and our own code corrects that for the cell's size, taking its charge as a point. VASP's energy of the relaxation that follows is added where an electron leaves, and subtracted where one arrives. A level that takes several electrons at once is the mean of its steps. These levels weren't converged in the cell's size or checked against measurements, and a d or f level can depend strongly on the functional from which G₀W₀ starts.", "host's_gap_eV": 4.08, "levels": {"(+2/+1)": {"r²SCAN's_level_as_percent_of_HSE06's_gap": 30, "G₀W₀'s_level_above_its_valence_band_eV": 0.92, "as_percent_of_its_gap": 22, "steps": [{"from_charge": 2, "to_charge": 1, "G₀W₀'s_level_with_the_atoms_held_eV": 2.35, "r²SCAN's_relaxation_energy_eV": 1.42, "change_in_a_larger_supercell_eV": -0.02}]}, "(−3/−4)": {"r²SCAN's_level_as_percent_of_HSE06's_gap": 71, "G₀W₀'s_level_above_its_valence_band_eV": 2.96, "as_percent_of_its_gap": 73, "steps": [{"from_charge": -4, "to_charge": -3, "G₀W₀'s_level_with_the_atoms_held_eV": 2.16, "r²SCAN's_relaxation_energy_eV": 0.64, "change_in_a_larger_supercell_eV": 0.16}]}}}}, "HSE06": {"method": {"name": "HSE06 supercell at one k-point, with the atoms relaxed from where r²SCAN left them after a search in PBEsol, and also from where the other hybrid did, and from the structures that were supplied afterwards, and corrected for its size, with r²SCAN's changes of energy in a larger supercell of 168 atoms", "program": "Our DFT code, after the semilocal runs in VASP 6.6.1, with our own scripts for the search, the relaxations and the size correction", "known_error": "As it's run here, against 33 measured levels of 4d and 5d metals on a site (21 in Si or Ge), this method was 0.12 eV off on average, or 10% of the gap (32% at worst), and mostly too high, where guessing mid-gap is 26% off. Any that it didn't find in the gap (6) count as at its edge. That passed our mark. The tests of the method as it's run here weren't blind: the calculation, and our rules for which values count, were refined after results on those cases had been seen, though nothing was fitted to them."}, "values": {"host_band_gap_eV": 4.08, "stable_charges": null, "transition_levels": [{"charges": "+6/+5", "above_valence_band_eV": null, "below_conduction_band_eV": null}, {"charges": "+5/+2", "above_valence_band_eV": 0.96, "below_conduction_band_eV": 3.12}, {"charges": "+2/+1", "above_valence_band_eV": 1.16, "below_conduction_band_eV": 2.92}, {"charges": "+1/-3", "above_valence_band_eV": null, "below_conduction_band_eV": null}, {"charges": "-3/-4", "above_valence_band_eV": 2.71, "below_conduction_band_eV": 1.37}]}}, "DD-RSH-CAM": {"method": {"name": "DD-RSH-CAM supercell at one k-point, with the atoms relaxed from where r²SCAN left them after a search in PBEsol, and also from where the other hybrid did, and from the structures that were supplied afterwards, and corrected for its size, with r²SCAN's changes of energy in a larger supercell of 168 atoms", "program": "Our DFT code, after the semilocal runs in VASP 6.6.1, with our own scripts for the search, the relaxations and the size correction", "known_error": "As it's run here, against 31 measured levels of 4d and 5d metals on a site (21 in Si or Ge), this method was 0.17 eV off on average, or 13% of the gap (32% at worst), and mostly too high, where guessing mid-gap is 25% off. Any that it didn't find in the gap (6) count as at its edge. That passed our mark. It gave no value for 2 more. The tests of the method as it's run here weren't blind: the calculation, and our rules for which values count, were refined after results on those cases had been seen, though nothing was fitted to them."}, "values": {"host_band_gap_eV": 4.82, "stable_charges": null, "transition_levels": [{"charges": "+6/+1", "above_valence_band_eV": null, "below_conduction_band_eV": null}, {"charges": "+1/-3", "above_valence_band_eV": null, "below_conduction_band_eV": null}, {"charges": "-3/-4", "above_valence_band_eV": 3.1, "below_conduction_band_eV": 1.72}]}}}, "formation_energy_from_the_elements_in_mid_gap": {"about": "The guest comes from its element at 0 K, and any atom that it replaces returns to its own, so no compound limits their chemical potentials. The Fermi level is in the middle of HSE06's gap, and each method has its own lowest charge there. The elements have r²SCAN's structures and magnetic orders in each method, but for weak moments and moves worth under 0.05 eV, and any change that r²SCAN found in a larger supercell is added in each. Unless it's noted otherwise, the r²SCAN and rev-vdW-DF2 values are VASP's, shifted by our DFT code's difference from it on single points in r²SCAN. The HSE06 value comes from the same code and supercells as its levels, with no dispersion forces. The rev-vdW-DF2 value comes from single points in VASP on r²SCAN's structures and spins, at each charge within 0.5 eV of the lowest in r²SCAN. HSE06's and rev-vdW-DF2's formation energies haven't been checked against measurements. The shift of VASP's values is 0.44 eV upwards.", "r²SCAN": {"program": "VASP, shifted towards our DFT code", "charge": -2, "energy_eV": 11.88}, "HSE06": {"no_value": "It isn't settled in this method."}, "rev-vdW-DF2": {"program": "VASP, shifted towards our DFT code", "charge": -2, "energy_eV": 11.39}, "agreement": {"on_the_sign": "they agree", "spread_eV": 0.49, "spread_as_percent_of_the_mean_size": 4}}, "explaining_quantities": {"about": "These are for the first supercell, and the charges that came out stable, except those whose energy is only an estimate. Each functional relaxes from the last one's structure, and stops once it's predicted to gain under 8 meV more (16 in r²SCAN, after its first step), so distances may be a few hundredths of an Å off its own minimum, or still the last one's. One k-point can split bonds that should be equal, by as much as 6% for a soft centre in a narrow gap, and so a splitting of that size doesn't show a real distortion. A guest's move off its site may be false too. Orbitals are Kohn–Sham ones at the supercell's one k-point, which misses the band edges, and count from that functional's own valence-band top with no correction for the cell's charge, so they aren't transition levels. The nearest atoms needn't all be bonded.", "host_band_edges_on_r²SCAN's_structure_with_the_mean_potentials_aligned": {"r²SCAN": {"valence_band_top_eV": 0.0, "conduction_band_bottom_eV": 3.01}, "HSE06": {"valence_band_top_eV": -0.7, "conduction_band_bottom_eV": 3.36}}, "host_static_permittivity_in_r²SCAN_principal_values": [17.1, 30.3, 58.0], "r²SCAN": {"moments_and_shares": "within VASP's atomic spheres", "nearest_atoms_of_the_replaced_atom_Å": {"O": [1.82, 1.93, 1.96, 2.06, 2.13, 2.23]}, "by_charge": {"+6": {"is_settled": false, "nearest_atoms_Å": {"O": [1.96, 2.05, 2.1, 2.53, 2.73]}, "guest_off_its_site_Å": 0.12, "largest_move_of_a_host_atom_Å": 1.7, "the_cell's_moment_μB": 2, "moment_on_the_guest_μB": 0.03, "highest_filled_orbital": {"eV": 0.16, "percent_on_the_guest": 7}, "lowest_empty_orbital": {"eV": 1.1, "percent_on_the_guest": 39}}, "+2": {"is_settled": false, "nearest_atoms_Å": {"O": [1.98, 1.98, 2.0, 2.03, 2.38, 2.53]}, "guest_off_its_site_Å": 0.25, "largest_move_of_a_host_atom_Å": 1.85, "the_cell's_moment_μB": 0, "highest_filled_orbital": {"eV": 0.16, "percent_on_the_guest": 19}, "lowest_empty_orbital": {"eV": 1.54, "percent_on_the_guest": 39}}, "+1": {"is_settled": false, "nearest_atoms_Å": {"O": [1.97, 2.02, 2.03, 2.47, 2.67]}, "guest_off_its_site_Å": 0.39, "largest_move_of_a_host_atom_Å": 2.12, "the_cell's_moment_μB": 1, "moment_on_the_guest_μB": -0.03, "highest_filled_orbital": {"eV": 0.07, "percent_on_the_guest": 10}, "lowest_empty_orbital": {"eV": 1.49, "percent_on_the_guest": 15}}, "-2": {"is_settled": false, "no_atom_moved_in_this_functional": true, "nearest_atoms_Å": {"O": [2.06, 2.09, 2.09, 2.13, 2.14, 2.19]}, "guest_off_its_site_Å": 0.16, "largest_move_of_a_host_atom_Å": 0.19, "the_cell's_moment_μB": 2, "moment_on_the_guest_μB": 0.8, "highest_filled_orbital": {"eV": 0.51, "percent_on_the_guest": 32}, "lowest_empty_orbital": {"eV": 1.5, "percent_on_the_guest": 42}}, "-3": {"is_settled": false, "nearest_atoms_Å": {"O": [2.05, 2.13, 2.13, 2.2, 2.26, 2.35]}, "guest_off_its_site_Å": 0.1, "largest_move_of_a_host_atom_Å": 0.36, "the_cell's_moment_μB": 1, "moment_on_the_guest_μB": 0.5, "highest_filled_orbital": {"eV": 1.04, "percent_on_the_guest": 48}, "lowest_empty_orbital": {"eV": 1.82, "percent_on_the_guest": 50}}, "-4": {"is_settled": false, "nearest_atoms_Å": {"O": [2.19, 2.2, 2.21, 2.22, 2.35, 2.37]}, "guest_off_its_site_Å": 0.07, "largest_move_of_a_host_atom_Å": 0.4, "the_cell's_moment_μB": 0, "highest_filled_orbital": {"eV": 1.77, "percent_on_the_guest": 61}, "lowest_empty_orbital": {"eV": 3.08, "percent_on_the_guest": 0}}}}, "HSE06": {"moments_and_shares": "Hirshfeld's and Voronoi's, in our DFT code", "nearest_atoms_of_the_replaced_atom_Å": {"O": [1.78, 1.91, 1.94, 2.07, 2.12]}, "by_charge": {"+6": {"is_settled": false, "nearest_atoms_Å": {"O": [2.03, 2.12, 2.12, 2.38, 2.46]}, "guest_off_its_site_Å": 0.09, "largest_move_of_a_host_atom_Å": 2.06, "the_cell's_moment_μB": 0, "moment_on_the_guest_μB": -0.52, "highest_filled_orbital": {"eV": 0.23, "percent_on_the_guest": 2}, "lowest_empty_orbital": {"eV": 2.46, "percent_on_the_guest": 51}}, "+5": {"is_settled": false, "nearest_atoms_Å": {"O": [2.1, 2.14, 2.4, 2.52]}, "guest_off_its_site_Å": 0.14, "largest_move_of_a_host_atom_Å": 2.09, "the_cell's_moment_μB": 1, "moment_on_the_guest_μB": -0.49, "highest_filled_orbital": {"eV": 0.24, "percent_on_the_guest": 8}, "lowest_empty_orbital": {"eV": 2.43, "percent_on_the_guest": 51}}, "+2": {"is_settled": false, "nearest_atoms_Å": {"O": [2.0, 2.03, 2.41]}, "guest_off_its_site_Å": 0.26, "the_cell's_moment_μB": 0, "highest_filled_orbital": {"eV": 0.16, "percent_on_the_guest": 10}, "lowest_empty_orbital": {"eV": 2.57, "percent_on_the_guest": 36}}, "+1": {"is_settled": false, "nearest_atoms_Å": {"O": [1.97, 2.03, 2.48]}, "guest_off_its_site_Å": 0.42, "largest_move_of_a_host_atom_Å": 2.12, "the_cell's_moment_μB": 1, "moment_on_the_guest_μB": -0.09, "highest_filled_orbital": {"eV": 0.19, "percent_on_the_guest": 11}, "lowest_empty_orbital": {"eV": 2.59, "percent_on_the_guest": 26}}, "-3": {"is_settled": false, "nearest_atoms_Å": {"O": [2.05, 2.16, 2.16, 2.2, 2.28, 2.4]}, "guest_off_its_site_Å": 0.11, "largest_move_of_a_host_atom_Å": 0.41, "the_cell's_moment_μB": 1, "moment_on_the_guest_μB": 0.56, "highest_filled_orbital": {"eV": 0.63, "percent_on_the_guest": 36}, "lowest_empty_orbital": {"eV": 2.91, "percent_on_the_guest": 52}}, "-4": {"is_settled": false, "nearest_atoms_Å": {"O": [2.21, 2.24, 2.27, 2.28, 2.4, 2.43]}, "guest_off_its_site_Å": 0.09, "the_cell's_moment_μB": 0, "highest_filled_orbital": {"eV": 1.6, "percent_on_the_guest": 59}, "lowest_empty_orbital": {"eV": 4.24, "percent_on_the_guest": 0}}}}, "DD-RSH-CAM": {"moments_and_shares": "Hirshfeld's and Voronoi's, in our DFT code", "nearest_atoms_of_the_replaced_atom_Å": {"O": [1.77, 1.9, 1.94, 2.06, 2.12]}, "by_charge": {"+6": {"is_settled": false, "nearest_atoms_Å": {"O": [2.11, 2.12, 2.46, 2.46]}, "guest_off_its_site_Å": 0.11, "largest_move_of_a_host_atom_Å": 2.14, "the_cell's_moment_μB": 0, "moment_on_the_guest_μB": -0.59, "highest_filled_orbital": {"eV": 0.18, "percent_on_the_guest": 1}, "lowest_empty_orbital": {"eV": 3.44, "percent_on_the_guest": 56}}, "+1": {"is_settled": false, "nearest_atoms_Å": {"O": [2.09, 2.09, 2.1, 2.5]}, "guest_off_its_site_Å": 0.42, "largest_move_of_a_host_atom_Å": 2.36, "the_cell's_moment_μB": 1, "moment_on_the_guest_μB": -0.46, "highest_filled_orbital": {"eV": 0.02, "percent_on_the_guest": 15}, "lowest_empty_orbital": {"eV": 3.63, "percent_on_the_guest": 48}}, "-3": {"is_settled": false, "nearest_atoms_Å": {"O": [2.17, 2.17, 2.2, 2.29, 2.41]}, "guest_off_its_site_Å": 0.11, "largest_move_of_a_host_atom_Å": 0.42, "the_cell's_moment_μB": 1, "moment_on_the_guest_μB": 0.62, "highest_filled_orbital": {"eV": 0.41, "percent_on_the_guest": 28}, "lowest_empty_orbital": {"eV": 3.97, "percent_on_the_guest": 55}}, "-4": {"is_settled": false, "nearest_atoms_Å": {"O": [2.21, 2.24, 2.28, 2.29, 2.39, 2.47]}, "guest_off_its_site_Å": 0.11, "largest_move_of_a_host_atom_Å": 0.47, "the_cell's_moment_μB": 0, "highest_filled_orbital": {"eV": 1.33, "percent_on_the_guest": 56}, "lowest_empty_orbital": {"eV": 5.01, "percent_on_the_guest": 0}}}}}, "structure": {"host": {"relaxed_in": "r²SCAN", "relaxed_by": "our DFT code", "cell": {"a": 12.795, "b": 4.893, "c": 5.577, "beta": 104.55}, "sites": [["Nb", "8f", 0.1403, 0.2423, 0.2512], ["O", "4e", 0, 0.1056, 0.25], ["O", "8f", 0.1099, 0.4453, 0.9734], ["O", "8f", 0.2055, 0.07, 0.6279]], "starting_structure": "a measured one from the Crystallography Open Database"}, "defect_in_r²SCAN": {"supercell_vectors_Å": [[6.397, -7.339, 0.03], [-7.823, -2.446, 5.362], [-4.971, -7.339, -5.421]], "the_16_nearest_atoms_from_the_guest_by_charge_Å": {"+6, not settled": [["O", -1.77, -0.85, -0.07], ["O", 1.08, -1.61, -0.64], ["O", -1.02, 1.67, -0.63], ["O", 1.66, 0.99, 0.8], ["O", 0.06, -0.54, 2.47], ["O", -0.96, 0.46, 2.51], ["O", -2.28, 1.6, -0.94], ["O", -0.91, -1.57, -2.7], ["O", 2.34, 1.57, -1.9], ["O", 2.64, -1.41, 1.67], ["O", -0.57, -3.25, 1.16], ["Nb", -3.5, -0.12, 0.11], ["O", 1.01, 3.36, -0.58], ["Nb", 2.24, 0.16, 2.83], ["O", 3.42, -0.91, -1.0], ["Nb", 2.75, 2.47, 0.13]], "+2, not settled": [["O", -0.95, 1.44, 0.98], ["O", 1.68, 0.86, 0.62], ["O", -1.74, -0.72, -0.69], ["O", 0.9, -1.6, -0.86], ["O", 0.15, -0.93, 2.19], ["O", -1.44, -0.42, -2.04], ["Nb", 1.93, -0.03, 2.69], ["O", 2.17, 1.46, -2.1], ["O", 0.76, 3.17, -0.79], ["O", 2.63, -1.53, 1.48], ["O", -1.3, -1.64, -2.78], ["Nb", 2.58, -2.45, -0.09], ["Nb", -0.93, 2.29, 2.58], ["Nb", 2.65, 2.4, -0.11], ["O", -0.89, -3.34, 0.97], ["O", -3.05, 1.5, -1.29]], "+1, not settled": [["O", -1.69, -0.62, -0.74], ["O", 1.64, 0.76, 0.79], ["O", 0.76, -1.71, -0.76], ["O", -1.01, 1.41, 1.06], ["O", -0.02, -0.97, 2.27], ["O", -2.38, -1.19, 0.21], ["O", 1.99, 1.36, -1.95], ["O", 0.62, 3.08, -0.65], ["Nb", 1.79, -0.12, 2.81], ["O", 2.45, -1.64, 1.59], ["Nb", 2.53, 2.33, 0.02], ["Nb", 2.45, -2.58, 0.02], ["O", 3.25, -1.05, -1.12], ["Nb", -1.01, 2.28, 2.65], ["O", -1.44, -1.82, -2.81], ["O", -3.22, 1.35, -1.1]], "-2, not settled": [["O", -0.09, 0.93, -1.83], ["O", -1.89, -0.86, -0.19], ["O", -0.85, 1.62, 1.01], ["O", 1.03, -1.65, -0.87], ["O", 1.84, 0.92, 0.59], ["O", 0.26, -0.84, 2.01], ["Nb", 2.06, 0.09, 2.6], ["O", 2.77, -1.46, 1.41], ["O", -1.14, -1.65, -2.88], ["O", -2.89, 1.52, -1.33], ["Nb", -3.53, -0.04, -0.17], ["O", 0.96, 3.32, -0.79], ["Nb", -0.76, -2.4, 2.56], ["O", -0.77, -3.38, 1.03], ["Nb", 2.71, -2.43, -0.13], ["O", 2.5, 1.63, -2.16]], "-3, not settled": [["O", -0.05, 0.98, -1.8], ["O", -0.79, 1.68, 1.04], ["O", 1.09, -1.64, -0.83], ["O", 0.3, -0.8, 2.03], ["O", -2.03, -0.98, -0.12], ["O", 2.0, 1.01, 0.71], ["Nb", 2.09, 0.14, 2.63], ["O", -1.09, -1.58, -2.81], ["O", 2.81, -1.43, 1.47], ["O", -2.84, 1.55, -1.27], ["Nb", -3.51, -0.02, -0.13], ["Nb", -0.7, -2.34, 2.6], ["O", -0.74, -3.34, 1.08], ["O", 1.0, 3.37, -0.74], ["Nb", 0.68, -2.31, -2.73], ["Nb", 2.75, -2.39, -0.08]], "-4, not settled": [["O", -0.09, 0.95, -1.97], ["O", -1.97, -0.99, -0.08], ["O", 1.18, -1.68, -0.83], ["O", -0.77, 1.79, 1.06], ["O", 2.01, 0.98, 0.74], ["O", 0.36, -0.82, 2.2], ["O", -1.03, -1.62, -2.79], ["Nb", 2.11, 0.1, 2.67], ["O", -2.78, 1.56, -1.22], ["Nb", -3.44, -0.01, -0.1], ["O", 2.86, -1.44, 1.51], ["O", -0.65, -3.32, 1.11], ["O", 1.04, 3.34, -0.71], ["Nb", -0.65, -2.36, 2.66], ["Nb", 0.75, -2.32, -2.68], ["Nb", 0.65, 2.39, -2.67]]}}}, "notes": {"on all the methods": ["Charges from +6 to −4 were calculated, in a supercell of 70 atoms whose images lie 9.7 Å apart. There, at one mean-value k-point, away from Γ, VASP relaxed 246 defect structures with PBEsol, and then, with r²SCAN, the best at each charge that the defect held. A relaxation stops, often at its first step in the second functional, once it is predicted to gain under 4 meV more in the first or 8 meV in the second (16 after its first step), and that gain is counted. One that runs out of steps may have up to 50 meV left. The size correction (after Kumagai and Oba) uses a static permittivity of 17 to 58 by axis. Of the structures in PBEsol, 92 began from random distortions, at charges of +6, +5, +4, +3, +2, +1, 0, −1, −2, −3 and −4, and 56 of these came to no usable end. Where PBEsol left other forms near the best there, the lowest few were relaxed in r²SCAN too. Last, eight in PBEsol began from the best structure of a nearby charge, which led to a lower state at a charge of +4. That stage, with its finds carried to nearby charges, lowered the first supercell's own state by 0.16 eV at +4. Since the first supercell's size can decide between close structures, two more of them, at charges of +5 and +4, were relaxed in r²SCAN in a larger one too. No clearly lower state came of that. Afterwards the best structure was relaxed again in r²SCAN with another net moment: 0 μB at +2, 1 μB at +1 and 2 μB at 0. Such starting structures were picked by the spins that a hybrid or a second code had found in a first pass, by close d orbitals, or by the next charge's new spin. That gave a lower state, in the first supercell by 0.75 eV at +2 (from 2 to 0 μB) and 0.11 eV at +1 (from 3 to 1 μB). After all that, one more structure was supplied, since other runs of ours suggested a lower state or a further stable charge. At +1 there was one that we had relaxed from HSE06's structure in a first pass. That one was relaxed in r²SCAN in the first supercell and, if it was sound there, in the larger one, which decides. That lowered r²SCAN's own state by 0.67 eV at +1. No such find was supplied at other charges, whose changes in the larger supercell stay as they were.", "Only the nearest neighbours are listed, so longer bonds may be left out.", "Every value leaves out spin–orbit coupling, which in r²SCAN hardly changes the host's gap.", "The host was relaxed with its symmetry kept. On a coarser k-mesh that both codes took, VASP's gap with the supercell's PAW files differs from our DFT code's in HSE06 by −0.085 eV (−2.1%), and in DD-RSH-CAM by −0.088 eV (−1.8%). The conduction-band bottom is set by our DFT code's gap, so depths below it from VASP's cells would change by as much against VASP's own.", "DD-RSH-CAM's share of exact exchange comes from the electronic permittivity in r²SCAN, and wasn't made self-consistent. Fitted to the screening in the random-phase approximation on r²SCAN's bands, its inverse range is 1.41 Å⁻¹.", "The search can still miss a lower structure. In 91 settled defects of a random sample, twelve further random starting structures at each charge that they held lowered the least energy at some Fermi level by over 0.1 eV in 11, in r²SCAN's first supercell. The median of those falls was 0.4 eV (17% of the gap), and the largest 1.9 eV. Counting unstable charges too, 27 of 424 states fell by over 0.1 eV. This record's values include no such further random structures.", "At a charge of +4, the search's last stage replaced its earlier state, for a gain of under 0.5 eV. That earlier state could still be the lower in a larger supercell or a hybrid.", "To scale any error here, 0.1 eV is 2.5% of this crystal's gap in HSE06. The tests and other runs of ours that the methods' notes cite mostly used earlier builds of the programs."], "on r²SCAN": ["Aligned by the mean electrostatic potential, HSE06's valence-band top lies 0.70 eV below r²SCAN's, and its conduction-band bottom 0.35 eV above r²SCAN's, whose gap is 3.01 eV with the supercell's settings. Unless it is said below, a deep level stays put while those edges move, so its depth changes by that edge's shift.", "With r²SCAN, VASP also relaxed the states that are stable or nearly so in a larger supercell, of 168 atoms whose images lie 12.8 Å apart, and corrected them likewise. That changed their energies by +1.02 eV at +5, +0.73 eV at +4, +0.47 eV at +3, +0.12 eV at +2, +0.10 eV at +1, 0.00 eV at 0, +0.03 eV at −1, +0.07 eV at −2, +0.17 eV at −3 and +0.33 eV at −4. One more state was run in that cell, but at a charge of +6, not every run there finished and came to rest, so its energy is less sure. The results include those changes, while the structures and the relaxation that follows a capture are the first cell's. Any other charge takes the change of the nearest one that was repeated. Counting from the valence-band top, the first cell alone gave (+6/+5) at 0.90 eV; (+5/+2) at 1.15 eV; (+2/+1) at 1.23 eV; (+1/−2) at 1.69 eV; (−2/−3) at 2.09 eV; (−3/−4) at 2.71 eV. Not all of that is settled. A still larger cell might move (+6/+2), (−2/−3) and (−3/−4) by up to as much again, either way.", "At a charge of −4, it has 6 O at 2.19 to 2.37 Å, where Nb had 6 O at 1.80 to 2.22 Å. At a charge of −3, with one unpaired electron and 50% of the atoms' spin on one Ag, it has 6 O at 2.05 to 2.35 Å, where Nb had 6 O at 1.80 to 2.22 Å. At a charge of −2, with two unpaired electrons and 41% of the atoms' spin on one Ag, it has 6 O at 2.06 to 2.19 Å, where Nb had 6 O at 1.80 to 2.22 Å. At a charge of +2, it has 5 O at 1.98 to 2.38 Å, where Nb had 6 O at 1.80 to 2.22 Å (of which 1 O is now 2.53 Å away), and lies 0.3 Å off the site, and one O atom has moved 1.9 Å off its site, and two O have formed a bond of 1.42 Å.", "The following capture's numbers are only for information, and aren't settled, since the energy of one of its two charges isn't. At a charge of 0 the defect can capture a hole from the valence-band top, which frees 2.05 eV. Its luminescence isn't settled, since with the atoms held the charge of +1 didn't stay on the defect, so these numbers are only for information. Of that relaxation, 0.15 eV is the correction for the cell's size, mostly for the ions' polarisation beyond it. The motion and its forces are only those within the cell. An atom moves by 1.5 Å or more, even to the nearest copy of the final structure. Any error in HSE06's gap passes into these energies. So this capture's relaxation may include a step from one well to another, which one pair of parabolas doesn't describe, and no phonon energy, Huang–Rhys factor, barrier or width is given. That isn't among the levels above, since the state at a charge of 0 misses being stable by 0.37 eV where it comes nearest. In that state, it has 6 O at 1.97 to 2.06 Å, where Nb had 6 O at 1.80 to 2.22 Å.", "At a charge of 0 at least one starting structure didn't settle, or moved atoms too far out for this cell, and is left out. Where Ag has a partly filled d or f shell, its levels are less sure, since r²SCAN misplaces such a shell. The spin isn't settled, since in the first supercell, with no unpaired electrons the charge of −2 lies only about 0.12 eV higher than with two. At a charge of +6 the correction for the cell's size is 0.9 eV. It takes the charge as a point, and hasn't been tested here at so high a charge, so what rests on that state is less sure than usual. The study stops at a charge of +6, though the defect may have more electrons to lose. So a level may be missing, and the formation energy too high where the Fermi level is low.", "The closed shell at a charge of 0 came out unstable beside a stable open one, from whose structure it may not have been started. So a lower form or spin of it may have been missed, and its energy and levels aren't settled. At a charge of +6 the larger supercell gave no usable energy for its lowest state, so that charge's energy and levels aren't settled. Whether a charge more positive than +2 is stable isn't known, since that turns on an energy that this method can't give.", "These numbers aren't settled, and are only for information. The charges that came out stable are +6, +2, +1, −2, −3 and −4. With the Fermi level at the valence-band top, the formation energy came out at −1.13 eV at a charge of +6, −0.23 eV at +5, 0.90 eV at +4, 1.58 eV at +3 and 5.60 eV at 0. Counted from the valence-band top, the runs put the level (+6/+2) at 0.86 eV and the level (+1/−2) at 1.68 eV.", "O₂ is taken as no richer than at 1000 K and 1 bar, and all else is at 0 K. With the Fermi level less than 0.65 eV below the conduction-band bottom its energy is below zero, so it would form until it had pushed the Fermi level back.", "In such a compound of Nb, HSE06's gap may be too wide as well as too narrow, and the levels' depths err with it. The edges' error also passes into the formation energies of charged states, and of those with a shallow or localised carrier.", "At a charge of +2, some of the holes are in a bond between the host's own O atoms. In r²SCAN the lowest such bond that we found in the perfect crystal, calculated likewise, has its own level (+2/0) 0.82 eV above the valence-band top. The perfect crystal wasn't tried with several such bonds, which may attract each other, so a level at which a second one forms may still be the host's.", "The chemical potentials rest on energies at 0 K in r²SCAN, by our DFT code, of the elements, the host and any competing phases, each relaxed within its symmetry and searched for lower magnetic states in small cells. Those phases were picked from lists of known and predicted crystals by earlier calculations and learned potentials' estimates, so one may have been missed. Unmeasured cells that seem to be only the host with a little of the guest weren't counted."], "on HSE06": ["Our DFT code then relaxed the perfect cell and 23 of the defect's structures in HSE06, on the same lattice. The perfect cell's atoms moved by up to 0.11 Å, which gained 1.05 eV, and the defect's structures were given the same moves beforehand. The valence-band top and the gap of 4.08 eV are HSE06's by our DFT code for the crystal's own cell, whose atoms were relaxed likewise, but on a k-mesh and with its symmetry kept. That widened the gap by 0.02 eV.", "The study in r²SCAN has these doubts. The closed shell at a charge of 0 came out unstable beside a stable open one, from whose structure it may not have been started. So a lower form or spin of it may have been missed, and its energy and levels aren't settled. At a charge of +6 the larger supercell gave no usable energy for its lowest state, so that charge's energy and levels aren't settled. Whether a charge more positive than +2 is stable isn't known, since that turns on an energy that this method can't give. The hybrid started only from what was supplied, and from that study's structures and what those became in the other hybrid, so a level beside a charge of +6 and 0 isn't settled here either.", "At each structure's end our DFT code searched for a lower electronic state, with the net spin free. The atoms were held in that search, so it can miss a state that is lower only once they have moved. At a charge of +6 the state that counts is that search's, with opposed moments and no net spin, and lies 0.09 eV below the state with two unpaired electrons from which the search began, which is part of its gain on relaxing.", "At a charge of +6 the defect was also relaxed from the structure and spin that it has in DD-RSH-CAM, which gave no clearly lower state that it holds tightly. At a charge of +5 the defect was also relaxed from the structure and spin that it has in DD-RSH-CAM, which gave no clearly lower state that it holds tightly. At a charge of +1 the defect was also relaxed from the structure and spin that it has in DD-RSH-CAM, which gave the state that counts, whose gain on relaxing is from there. Last, this hybrid relaxed the defect straight from each supplied structure. At +1 that gave no clearly lower state that is counted.", "With r²SCAN, VASP also relaxed the states that are stable or nearly so in a larger supercell, of 168 atoms whose images lie 12.8 Å apart, and corrected them likewise. That changed their energies by +1.02 eV at +5, +0.73 eV at +4, +0.47 eV at +3, +0.12 eV at +2, +0.10 eV at +1, 0.00 eV at 0, +0.03 eV at −1, +0.07 eV at −2, +0.17 eV at −3 and +0.33 eV at −4. One more state was run in that cell, but at a charge of +6, not every run there finished and came to rest, so its energy is less sure. HSE06 wasn't run in that cell, and its energies at those charges are given the same changes. A still larger cell might move a level by up to as much again, either way. Any other charge takes the change of the nearest one that was repeated.", "As the Fermi level rises through the gap, the defect's charge seems to go from +6 to +5, then +2, then +1, then −3, then −4. (+6/+5) isn't settled, and came out 0.92 eV above the valence-band top and 3.16 eV below the conduction-band bottom. (+5/+2) lies 0.96 eV above the valence-band top and 3.12 eV below the conduction-band bottom. It takes more than one electron at once (negative U), and there the charge +4 lies 0.04 eV higher and +3 lies 0.18 eV higher. (+2/+1) lies 1.16 eV above the valence-band top and 2.92 eV below the conduction-band bottom. (+1/−3) isn't settled, and came out 1.76 eV above the valence-band top and 2.32 eV below the conduction-band bottom.", "Counting from the valence-band top, the study from r²SCAN's energies, in HSE06's gap of 4.06 eV on r²SCAN's structure, has (+6/+2) at 0.86 eV; (+2/+1) at 1.22 eV; (+1/−2) at 1.68 eV; (−2/−3) at 2.19 eV; (−3/−4) at 2.87 eV. Not all of that study's levels are settled.", "At a charge of −4, it has 6 O at 2.21 to 2.43 Å, where Nb had 6 O at 1.76 to 2.22 Å. At a charge of −3, with one unpaired electron and 56% of the atoms' spin on one Ag, it has 6 O at 2.05 to 2.40 Å, where Nb had 6 O at 1.76 to 2.22 Å.", "The defect's own relaxation in HSE06 gained 1.26 eV at +6, 1.16 eV at +5, 0.77 eV at +4, 0.34 eV at +3, 0.38 eV at +2, 0.13 eV at +1, 0.09 eV at 0, 0.07 eV at −1, 0.09 eV at −2, 0.14 eV at −3 and 0.24 eV at −4.", "The following capture's numbers are only for information, and aren't settled, since one of its two states isn't counted as stable. At a charge of −2 the defect can capture an electron from the conduction-band bottom, which frees 2.39 eV. Of that relaxation, 0.39 eV is the correction for the cell's size, mostly for the ions' polarisation beyond it. The motion and its forces are only those within the cell. By the forces that set off that motion, the phonons' mean energy is 79 meV, and so the Huang–Rhys factor is 13. That makes the band 0.67 eV wide at half its height in the cold, and 0.70 eV at 300 K. The two states' parabolas cross 0.45 eV up, which is the classical barrier to capture without light. Any error in HSE06's gap passes into these energies. This capture is at the level (−2/−3), 1.70 eV above the valence-band top and 2.39 eV below the conduction-band bottom. That isn't among the levels above, since the state at a charge of −2 misses being stable by 0.06 eV where it comes nearest. In that state, with two unpaired electrons and 43% of the atoms' spin on one Ag, it has 6 O at 2.06 to 2.19 Å, where Nb had 6 O at 1.76 to 2.22 Å.", "At a charge of 0 at least one starting structure didn't settle, or moved atoms too far out for this cell, and is left out. Where Ag has a partly filled d or f shell, its levels are less sure, since its starting structures and spins come mostly from semilocal functionals, and a hybrid too can misplace such a shell. At a charge of +6 the correction for the cell's size is 0.2 eV. It takes the charge as a point, and hasn't been tested here at so high a charge, so what rests on that state is less sure than usual. The study stops at a charge of +6, though the defect may have more electrons to lose. So a level may be missing where the Fermi level is low.", "In such a compound of Nb, HSE06's gap may be too wide as well as too narrow, and the levels' depths err with it.", "The search can miss holes that are trapped on separate anions, and the hybrid was given a further start for them only where its notes say so, on one choice of atoms. So a state with several holes may lie lower than any here, by some tenths of an eV or more, which would move or add levels on the valence band's side.", "At a charge of +6, +5 or +2, some of the holes are in a bond between the host's own O atoms. In HSE06 the lowest such bond that we found in the perfect crystal, calculated likewise, has its own level (+2/0) 0.92 eV above the valence-band top. To move two of the defect's holes into one far away would cost 0.28 eV at +5. The perfect crystal wasn't tried with several such bonds, which may attract each other, so a level at which a second one forms may still be the host's."], "on DD-RSH-CAM": ["Our DFT code then relaxed the perfect cell and 22 of the defect's structures in DD-RSH-CAM, on the same lattice. The perfect cell's atoms moved by up to 0.15 Å, which gained 1.88 eV, and the defect's structures were given the same moves beforehand. The valence-band top and the gap of 4.82 eV are DD-RSH-CAM's by our DFT code for the crystal's own cell, whose atoms were relaxed likewise, but on a k-mesh and with its symmetry kept. That hardly changed the gap. DD-RSH-CAM's share of exact exchange falls from 100% at short range to 18% at long range, which is the inverse of the crystal's electronic permittivity, and is half way between at 0.3 Å. Where a band edge is made of d levels whose shell isn't full, DD-RSH-CAM's gap can be far too wide: by 1 to 3 eV in the monoxides from MnO to NiO (Liu et al., 2020, J. Phys.: Condens. Matter 32, 015502). In our tests it is 0.7 eV too wide in TiO₂, whose shell is empty, and in LiCoO₂, whose cobalt has no moment, it is 6.5 eV where HSE06 gives 4.2.", "The study in r²SCAN has these doubts. The closed shell at a charge of 0 came out unstable beside a stable open one, from whose structure it may not have been started. So a lower form or spin of it may have been missed, and its energy and levels aren't settled. At a charge of +6 the larger supercell gave no usable energy for its lowest state, so that charge's energy and levels aren't settled. Whether a charge more positive than +2 is stable isn't known, since that turns on an energy that this method can't give. The hybrid started only from what was supplied, and from that study's structures and what those became in the other hybrid, so a level beside a charge of +6 and 0 isn't settled here either.", "At each structure's end our DFT code searched for a lower electronic state, with the net spin free. The atoms were held in that search, so it can miss a state that is lower only once they have moved. At a charge of −1 the state that counts is that search's, with three unpaired electrons, and lies 0.23 eV below the state with one unpaired electron from which the search began, which is part of its gain on relaxing.", "At a charge of +6 the defect was also relaxed from the structure and spin that it has in HSE06, which gave the state that counts, whose gain on relaxing is from there. At a charge of +5 the defect was also relaxed from the structure and spin that it has in HSE06, which gave no clearly lower state that it holds tightly. Last, this hybrid relaxed the defect straight from each supplied structure. At +1 that gave no clearly lower state that is counted.", "With r²SCAN, VASP also relaxed the states that are stable or nearly so in a larger supercell, of 168 atoms whose images lie 12.8 Å apart, and corrected them likewise. That changed their energies by +1.02 eV at +5, +0.73 eV at +4, +0.47 eV at +3, +0.12 eV at +2, +0.10 eV at +1, 0.00 eV at 0, +0.03 eV at −1, +0.07 eV at −2, +0.17 eV at −3 and +0.33 eV at −4. One more state was run in that cell, but at a charge of +6, not every run there finished and came to rest, so its energy is less sure. DD-RSH-CAM wasn't run in that cell, and its energies at those charges are given the same changes. A still larger cell might move a level by up to as much again, either way. Any other charge takes the change of the nearest one that was repeated.", "As the Fermi level rises through the gap, the defect's charge seems to go from +6 to +1, then −3, then −4. (+6/+1) isn't settled, and came out 1.65 eV above the valence-band top and 3.16 eV below the conduction-band bottom. It takes more than one electron at once (negative U), and there the charge +5 lies 0.10 eV higher, +4 lies 0.14 eV higher, +3 lies 0.61 eV higher and +2 lies 0.34 eV higher. (+1/−3) isn't settled, and came out 2.33 eV above the valence-band top and 2.48 eV below the conduction-band bottom. It takes more than one electron at once (negative U), and there the charge 0 lies 1.41 eV higher, −1 lies 0.36 eV higher and −2 lies 0.36 eV higher. (−3/−4) lies 3.10 eV above the valence-band top and 1.72 eV below the conduction-band bottom.", "Counting from the valence-band top, the study from r²SCAN's energies, in HSE06's gap of 4.1 eV, has (+6/+2) at 0.86 eV; (+2/+1) at 1.22 eV; (+1/−2) at 1.68 eV; (−2/−3) at 2.19 eV; (−3/−4) at 2.87 eV. That puts (+6/+2) 3.20 eV, (+2/+1) 2.85 eV, (+1/−2) 2.38 eV, (−2/−3) 1.87 eV and (−3/−4) 1.19 eV below HSE06's conduction-band bottom. Not all of that study's levels are settled.", "At a charge of −4, it has 6 O at 2.21 to 2.47 Å, where Nb had 6 O at 1.75 to 2.21 Å.", "At a charge of +2 it can rearrange, but the best such structure that was found misses being stable by 0.34 eV where it comes nearest: it has 4 O at 1.98 to 2.03 Å, where Nb had 5 O at 1.75 to 2.12 Å (of which 1 O is now 2.56 Å away), and lies 0.3 Å off the site, and one O atom has moved 2.0 Å off its site, and two O have formed a bond of 1.34 Å.", "The defect's own relaxation in DD-RSH-CAM gained 0.27 eV at +6, 2.48 eV at +5, 1.44 eV at +4, 0.57 eV at +3, 0.69 eV at +2, 1.94 eV at +1, 0.31 eV at 0, 1.11 eV at −1, 0.13 eV at −2, 0.22 eV at −3 and 0.41 eV at −4.", "The following capture's numbers are only for information, and aren't settled, since one of its two states isn't counted as stable. At a charge of −2 the defect can capture an electron from the conduction-band bottom, which frees 2.85 eV. Of that relaxation, 0.40 eV is the correction for the cell's size, mostly for the ions' polarisation beyond it. The motion and its forces are only those within the cell. By the forces that set off that motion, the phonons' mean energy is 83 meV, and so the Huang–Rhys factor is 13. That makes the band 0.72 eV wide at half its height in the cold, and 0.74 eV at 300 K. The two states' parabolas cross 0.67 eV up, which is the classical barrier to capture without light. Any error in DD-RSH-CAM's gap passes into these energies. This capture is at the level (−2/−3), 1.97 eV above the valence-band top and 2.85 eV below the conduction-band bottom. That isn't among the levels above, since the state at a charge of −2 misses being stable by 0.36 eV where it comes nearest.", "At a charge of 0 at least one starting structure didn't settle, or moved atoms too far out for this cell, and is left out. Where Ag has a partly filled d or f shell, its levels are less sure, since its starting structures and spins come mostly from semilocal functionals, and a hybrid too can misplace such a shell. At a charge of +6 the correction for the cell's size is 0.3 eV. It takes the charge as a point, and hasn't been tested here at so high a charge, so what rests on that state is less sure than usual. The study stops at a charge of +6, though the defect may have more electrons to lose. So a level may be missing where the Fermi level is low.", "The search can miss holes that are trapped on separate anions, and the hybrid was given a further start for them only where its notes say so, on one choice of atoms. So a state with several holes may lie lower than any here, by some tenths of an eV or more, which would move or add levels on the valence band's side.", "At a charge of +6, some of the holes are in a bond between the host's own O atoms. In DD-RSH-CAM the lowest such bond that we found in the perfect crystal, calculated likewise, has its own level (+2/0) 1.52 eV above the valence-band top. The perfect crystal wasn't tried with several such bonds, which may attract each other, so a level at which a second one forms may still be the host's."]}, "run_times": ["HSE06 single point, with a search for lower states, in our DFT code, 2 runs (70 atoms): 276 to 887 s each on 8 vCPUs (AMD EPYC, Intel Xeon).", "HSE06 relaxation, with a search for lower states, in our DFT code, 25 runs (70 atoms): 216 to 7,018 s each on 8 vCPUs (AMD EPYC, Intel Xeon).", "HSE06 band edges of the host in our DFT code (14 atoms): 23 s on 16 vCPUs (AMD EPYC).", "HSE06 relaxation of the host's own cell in our DFT code (14 atoms): 71 s on 8 vCPUs (AMD EPYC).", "HSE06 band edges of the host in our DFT code (14 atoms): 105 s on 8 vCPUs (Intel Xeon).", "DD-RSH-CAM single point, with a search for lower states, in our DFT code, 2 runs (70 atoms): 458 to 808 s each on 8 vCPUs (AMD EPYC).", "DD-RSH-CAM relaxation, with a search for lower states, in our DFT code, 25 runs (70 atoms): 336 to 9,896 s each on 8 vCPUs (AMD EPYC, Intel Xeon).", "DD-RSH-CAM band edges of the host in our DFT code (14 atoms): 26 s on 16 vCPUs (AMD EPYC).", "DD-RSH-CAM relaxation of the host's own cell in our DFT code (14 atoms): 243 s on 8 vCPUs (Intel Xeon).", "DD-RSH-CAM band edges of the host in our DFT code (14 atoms): 176 s on 8 vCPUs (Intel Xeon).", "HSE06 single point of a reference in our DFT code, 2 runs (1 atoms): 16 to 20 s each on 8 vCPUs (AMD EPYC).", "r²SCAN single point, with a search for lower states, in our DFT code, 7 runs (70 atoms): 38 to 221 s each on 8 vCPUs (AMD EPYC, Intel Xeon).", "r²SCAN single point of a reference in our DFT code, 2 runs (1 atoms): 4 to 5 s each on 8 vCPUs (AMD EPYC).", "G₀W₀ of the host in our DFT code (14 atoms): 17 s on 16 vCPUs (AMD EPYC).", "G₀W₀ of a doped supercell in our DFT code, 2 runs (70 atoms): 40 to 65 s each on 16 vCPUs (AMD EPYC)."]}